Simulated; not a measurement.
{"formula": "MgGa2S4", "space_group": "C2/c", "property": "relaxed structure and ground state", "method": {"name": "BLYP", "program": "dft", "in_general": "The crystal is relaxed with density functional theory in a plane-wave PAW code, using BLYP, a GGA functional, with spin. DFT starts from a learned potential's guess (PET-MAD or PET-OMat) where that lies near the starting structure, and from the starting structure too where the guess goes far. A few collinear magnetic orders are tried wherever a moment survives, and the relaxation keeps the starting symmetry unless such an order lowers it. All this is at 0 K, for perfectly ordered crystals, without zero-point energy, spin–orbit coupling, a Hubbard U or long-range dispersion forces."}, "values": {"volume_Å3_per_atom": 22.99, "density_g_per_cm3": 3.01, "formation_energy_eV_per_atom": -0.954, "band_gap_eV": 1.71, "least_direct_gap_eV": 1.71, "magnetic_order": "none"}, "structure": {"cell": {"a": 13.282, "b": 23.242, "c": 6.582, "beta": 108.14}, "sites": [["Mg", "4e", 0, 0.0447, 0.25], ["Mg", "4e", 0, 0.2202, 0.25], ["Mg", "4e", 0, 0.8707, 0.25], ["Ga", "8f", 0.1872, 0.2994, 0.8554], ["Ga", "8f", 0.2161, 0.374, 0.3896], ["Ga", "8f", 0.2215, 0.4596, 0.8918], ["S", "8f", 0.1016, 0.044, 0.9792], ["S", "8f", 0.1039, 0.134, 0.4799], ["S", "8f", 0.1176, 0.3042, 0.4926], ["S", "8f", 0.1287, 0.2181, 0.9989], ["S", "8f", 0.137, 0.3824, 0.0101], ["S", "8f", 0.1471, 0.4593, 0.5103]], "relaxed_in": "BLYP", "starting_structure": "a calculated one from the Materials Project", "before_relaxation": {"space_group": "C2/c", "cell": {"a": 12.826, "b": 22.622, "c": 6.414, "beta": 108.61}, "sites": [["Mg", "4e", 0, 0.0444, 0.25], ["Mg", "4e", 0, 0.2186, 0.25], ["Mg", "4e", 0, 0.8706, 0.25], ["Ga", "8f", 0.1857, 0.2995, 0.855], ["Ga", "8f", 0.2096, 0.3751, 0.3837], ["Ga", "8f", 0.2137, 0.4597, 0.8844], ["S", "8f", 0.1067, 0.0437, 0.9813], ["S", "8f", 0.1083, 0.1322, 0.481], ["S", "8f", 0.1168, 0.3023, 0.4896], ["S", "8f", 0.1277, 0.2167, 0.9953], ["S", "8f", 0.1288, 0.3819, 0.0024], ["S", "8f", 0.1364, 0.4594, 0.5014]]}}, "notes_on_the_results": {"notes": ["Relaxed MgGa₂S₄: space group C2/c, 42 atoms in the primitive cell, 22.99 Å³ per atom, 3.01 g/cm³", "Neighbours: Mg1 has 6 S (2 at 2.55, 2 at 2.66 and 2 at 2.68 Å) [MgS₆ octahedron, angles 78 to 101°]. Mg2 and Mg3 have 6 S at 2.57 to 2.85 Å [MgS₆ octahedron, uneven bonds, angles 81 to 98°]. Ga1, Ga2 and Ga3 have 4 S at 2.24 to 2.42 Å [GaS₄ tetrahedron, angles 97 to 118°]. S1 and S2 have 1 Ga at 2.24 to 2.28 Å and 3 Mg at 2.55 to 2.68 Å. S3 has 2 Ga at 2.28 and 2.31 Å (105° apart) and 1 Mg at 2.69 Å. S4 has 2 Ga at 2.35 and 2.37 Å (83° apart) and 2 Mg at 2.72 and 2.85 Å. S5 and S6 have 3 Ga at 2.37 to 2.42 Å. The shortest Ga–Ga distance is 3.12 Å and Mg–Mg 3.83 Å.", "Formation energy: −0.954 eV per atom, from hcp Mg (space group P6_3/mmc), α-Ga (space group Cmce) and orthorhombic S₈ (space group Fddd).", "Magnetism: no moments survive from a start with parallel spins.", "Band gap (BLYP): 1.71 eV, direct, at Γ."]}, "run_times": {"this_calculation": ["The learned potential PET-MAD, first guess at the structure, which DFT may not use (42 atoms): 14 s on 4 vCPUs (AMD EPYC).", "BLYP single point, 2 runs (42 atoms): 18 s (12 k-points, spin-polarised) and 33 s (45 k-points) on 16 vCPUs.", "BLYP relaxation (42 atoms, 12 k-points, 6 steps): 14 s on 16 vCPUs (AMD EPYC).", "BLYP single point with band energies, 3 runs (42 atoms, 10 k-points): from 10 s (bands at 6 k-points) to 29 s (bands at 10 k-points) on 16 vCPUs, summing to 63 s.", "Together these used 35 vCPU-minutes."]}}